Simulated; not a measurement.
{"formula": "LaPtO3", "space_group": "Pbcm", "property": "effective masses", "method": {"name": "HSE06 without spin–orbit coupling or phonons, as the bare bands' conductivity masses, averaged over each edge's carriers at 300 K", "program": "dft"}, "notes": ["The masses are averaged over any magnetic domains, with the moments held in their order, which a real crystal may have lost at 300 K.", "Coordinates of k are in the reciprocal axes of the conventional cell.", "The remaining notes are on the crystal's structure and ground state.", "With spin–orbit coupling a gap in r²SCAN is usually too narrow, so it needn't be nearer the real one than the gap without.", "r²SCAN can choose the wrong magnetic order, or give one to a crystal that really has none."], "caution": "Some of these results are doubtful; see the notes after them.", "values": {"electron_mass_mₑ": 2.3, "electron_mass_in_the_lightest_direction_mₑ": 0.86, "electron_mass_in_the_heaviest_direction_mₑ": "over 50", "electron_density_of_states_mass_mₑ": 5.4, "effective_density_of_conduction_states_at_300_K_per_cm3": 3.1e+20, "hole_mass_mₑ": 4.8, "hole_mass_in_the_lightest_direction_mₑ": 3.3, "hole_mass_in_the_heaviest_direction_mₑ": 9.0, "hole_density_of_states_mass_mₑ": 10, "effective_density_of_valence_states_at_300_K_per_cm3": 8.5e+20}, "structure": {"cell": {"a": 4.054, "b": 13.081, "c": 5.648}, "sites": [["La", "4d", 0.2364, 0.0814, 0.25], ["Pt", "4d", 0.4326, 0.8314, 0.25], ["O", "4c", 0.36, 0.25, 0], ["O", "8e", 0.2441, 0.5791, 0.5085]], "relaxed_in": "r²SCAN", "starting_structure": "a calculated one from the Alexandria database"}, "ground_state": {"method": "r²SCAN", "program": "dft", "energy_above_hull_meV_per_atom": 54, "magnetic_order": "antiferromagnetic"}, "notes_on_the_results": {"notes": ["Electrons at 300 K, from the DFT code's levels in HSE06, without spin–orbit coupling, which isn't set up here for magnets. The sums are on a k-mesh of 960 points, which is filled where there are carriers. HSE06's levels were found at 105 distinct points, and give a gap of 0.99 eV. The electrons lie in valleys near k = (0.25, 0, 0).", "Over all their valleys, the conductivity mass is 0.86 mₑ along c, 9.75 along a and 140 along b, with a harmonic mean of 2.35. The density-of-states mass is 5.38 mₑ, and so the complexity factor is 3.5, which is that mass over the conductivity mass's harmonic mean in all three directions, both unrounded, to the power 3/2. Among the calculated states within 0.1 eV of the edge, the next band of its spin lies at least 0.78 eV higher at the same wavevector.", "A mass over 50 mₑ is only rough.", "Holes at 300 K, from the DFT code's levels in HSE06, without spin–orbit coupling, which isn't set up here for magnets. The sums are on a k-mesh of 3,200 points, which is filled where there are carriers. HSE06's levels were found at 773 distinct points, and give a gap of 1.00 eV. Of the holes, 24% lie in one valley at the zone-boundary point k = (0.5, 0, 0) and 76% in two valleys near k = (0.5, 0.5, 0.38), 0.01 eV further from the gap.", "Over all their valleys, the conductivity mass is 3.30 mₑ along c, 4.72 along b and 9.00 along a, with a harmonic mean of 4.79. The density-of-states mass is 10.5 mₑ, and so the complexity factor is 3.2, which is that mass over the conductivity mass's harmonic mean in all three directions, both unrounded, to the power 3/2. Somewhere among the calculated states within 0.1 eV of the edge and the valleys within 0.2 eV, the band meets the next of its spin.", "HSE06 can misplace one valley against another by 0.1 eV. The assured values, the least that are left with any one moved that far, though none beyond 0.2 eV is moved towards the edge, are 4.20 mₑ for the density-of-states mass and 1.0 for the complexity factor. With such a move either way, of the farther valleys too, or with none, the conductivity mass is estimated at 2.92 to 3.45 mₑ in whichever direction is then lightest, and 9.00 to 21.0 in the heaviest.", "These values aren't quite converged: between two k-meshes the masses differ by up to 13%, and the complexity factors by up to 8%.", "Spin–orbit coupling, which is left out, takes much of r²SCAN's gap, so the real masses may be far from these, and even several times lighter.", "HSE06 can hold up moments and open a false gap in a compound of a 4d or 5d metal that is really a metal, as many ruthenates and molybdates are.", "Real carriers in bands so narrow often hop as small polarons, which are left out.", "The remaining notes are on the crystal's structure and ground state.", "Without a U, the gap in r²SCAN of a compound with moments on an open d shell can be several times too narrow.", "The moments vanish in a run with spin–orbit coupling, so the magnetic order that is given may exist only without it."], "on_the_method": {"known_error": "We have no test on magnets or on bands so narrow or on so narrow a gap, and in our tests on 15 crystals without moments and with gaps over 1 eV, HSE06's electron masses were typically 10% from the measured ones, while holes' are less sure."}}, "run_times": {"this_property": ["HSE06 single point with band energies, 93 runs (20 atoms, 30 k-points, spin-polarised): from 3.6 min (bands at 1 k-point) to 19 min (bands at 11 k-points) on 16 vCPUs, summing to 16 h."]}}